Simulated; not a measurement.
{"formula": "CaZnSi", "space_group": "P6_3/mmc", "property": "plasma frequency and Fermi velocity", "method": {"name": "r²SCAN", "program": "The DFT code and BoltzTraP2 26.3.1", "known_error": "In our tests on 28 metals, its plasma frequencies missed the measured ones by 13% in the median and were mostly too high, most of all in the magnets Fe and FeSn, at 1.7 and 2.6 times the measured."}, "notes": ["BoltzTraP2 interpolated the bands from 864 irreducible k-points. The sums over the Fermi surface are at 300 K, without spin–orbit coupling. The plasma frequency is Drude's, unscreened. All electrons are taken to have one mean free path λ, which isn't calculated. Correlations that make electrons heavier are left out."], "caution": "The crystal's structure or ground state is in some doubt; see the notes after the results.", "structure": {"cell": {"a": 4.195, "c": 8.285}, "sites": [["Ca", "2a", 0, 0, 0], ["Zn", "2c", "1/3", "2/3", 0.25], ["Si", "2d", "1/3", "2/3", 0.75]], "relaxed_in": "r²SCAN", "starting_structure": "a calculated one from the Materials Project"}, "values": {"plasma_frequency_eV": 1.54, "rms_fermi_velocity_1e5_m_per_s": 3.61, "resistivity_times_mean_free_path_1e-16_ohm_m2": 92.4, "lowest_plasma_frequency_eV": 1.22, "highest_plasma_frequency_eV": 1.67, "resistivity_times_mean_free_path_along_best_axis_1e-16_ohm_m2": 91.6, "resistivity_times_mean_free_path_along_worst_axis_1e-16_ohm_m2": 94.1}, "ground_state": {"method": "r²SCAN", "program": "dft", "energy_above_hull_meV_per_atom": 0, "magnetic_order": "none"}, "notes_on_the_results": {"notes": ["The plasma frequency is 1.67 eV in the ab plane and 1.22 along c, with a root mean square of 1.54.", "The resistivity times λ is 91.6 × 10⁻¹⁶ Ω m² in the ab plane and 94.1 along c, with a harmonic mean of 92.4.", "The remaining notes are on the crystal's structure and ground state.", "Learned potentials relaxed some other structures of this formula and put them higher, and DFT didn't calculate them, so one may still be lower."]}, "run_times": {"this_property": ["r²SCAN single point with band energies, 2 runs (6 atoms, 500 k-points): 6 s (bands at 64 k-points) and 13 s (bands at 150 k-points) on 4 vCPUs.", "r²SCAN single point with band energies, 5 runs (6 atoms, 500 k-points): from 3 s (bands at 320 k-points) to 13 s (bands at 864 k-points) on 16 vCPUs, summing to 39 s.", "BoltzTraP2, band interpolation and Boltzmann transport, 4 runs (6 atoms, 6 bands): from 5 s (312 irreducible k-points) to 12 s (864 irreducible k-points) on 4 vCPUs (Intel Xeon), summing to 31 s.", "Together these used 14 vCPU-minutes."]}}